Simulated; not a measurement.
{"material": "amorphous Zr₀.₉Si₀.₁O₂ on GaP", "family": "amorphous insulators on silicon, germanium and other cubic channels", "design": {"channel": "GaP", "host": "Zr", "guest": "Si", "share": 0.1, "nitrogen": 0}, "what": "one periodic stack of amorphous Zr₀.₉Si₀.₁O₂ and GaP(001), with two interfaces", "formula": "Ga48Zr35O90P40Si4", "method": "A stack is periodic, with two abrupt interfaces on GaP(001), and has no native oxide, interlayer, hydrogen or fixed charge. Both of the channel's faces end in Ga. The insulator has just enough extra anions to take the electrons of the faces' cut bonds. The insulator was melted and quenched between the faces by the learned potential PET-MAD, with every mass set to 25 u, under restraints that keep the channel whole, its back bonds free of anions, the anions apart and the film unpolarised. Then r²SCAN relaxed it for up to about eight steps at one k-point, with the channel's inner planes held, and lined up the two sides by the potentials at their atoms. The insulator's edges are medians over 6 cells of the glass alone, which PET-MAD quenched and r²SCAN relaxed. They are from PBE0 with 1/ε∞ of exact exchange, in one snapshot of PET-MAD's zero-point and 300 K vibrations. The channel's edges are HSE06's at r²SCAN's lattice, with the valence edge raised as spin–orbit coupling raises r²SCAN's. The code is our DFT code, but for the channel's lattice and spin–orbit shift and the glass's ε∞, which are VASP's.", "check_against_measurements": {"summary": "This method failed its check, against internal photoemission from one group on 12 channels and photoemission from seven groups on silicon. Between channels, a change in the insulator's conduction edge over the channel's valence edge was 0.68 eV off (root mean square), where 0.5 was allowed and predicting no change gives 0.70. A change of insulator was 0.69 eV off for electrons, against 0.64, and 0.87 for holes, against 0.92. Without silica, both were about twice as far off as predicting no change. Against internal photoemission, the conduction edges of insulators other than silica lay 0.5 eV too low on silicon, on average, and 0.5 eV too high on germanium. Barriers for holes were 0.7 eV too high on average, and Al₂O₃'s and HfO₂'s on silicon 0.9 to 2.3 eV too high. Nine of the alloy channels weren't compared, SiGe among them. The channel's gap, which the barrier for electrons subtracts, is unchecked, as are the density, the permittivity and the bonds.", "properties": {}}, "caveats": ["The potential feels no long-range field, and it sets where the ions near the interface end up, and so the interface's dipole. Melting eight pairs again in r²SCAN moved their mean barriers by up to 0.7 eV, and the standard errors leave that out.", "A stack has a gap if r²SCAN gives it over 0.3 eV at its one k-point. The others are averaged in, and the mean is unsound if they are the majority.", "By our own rule, a cell is partly crystallised if its cations' strongest Bragg peak is over half a perfect crystal's. Glassy ones have 0.15 to 0.4 of it, and some lie between.", "The hybrid's gaps of these glasses can miss those of real films by about 2 eV either way. Silica's is 9.9 eV against a measured 8.9 (Afanas'ev and Stesmans, 2000)."], "this_stack": {"electron_barrier_ev": 0.963, "hole_barrier_ev": 2.499, "r2scan_gap_at_one_k_point_ev": 2.119}, "mean_of_all_stacks": {"electron_barrier_ev": 1.093, "hole_barrier_ev": 2.37, "percent_with_a_gap": 100.0}, "partly_crystallised": false, "strongest_bragg_peak_of_the_cations": 0.332, "mean_atom_of_the_channel_faces": {"bonds_to_insulator_anions": 2.062, "bonds_to_insulator_cations": 0.062, "bonds_along_the_face": 0.0, "share_with_under_four_bonds": 0.062}, "largest_force_left_ev_angstrom": 0.063, "quench_ps": 13.8, "structure_from_learned_potential": {"lattice_angstrom": [[10.9, 0.0, 0.0], [0.0, 10.9, 0.0], [0.0, 0.0, 30.222]], "sites_fractional": [["Ga", 0.971, 0.9652, 0.4539], ["Ga", 0.2644, 0.2969, 0.4605], ["Ga", 0.9891, 0.4783, 0.4506], ["Ga", 0.2829, 0.7645, 0.4518], ["Ga", 0.4822, 0.9787, 0.4418], ["Ga", 0.77, 0.2604, 0.453], ["Ga", 0.5266, 0.5184, 0.4469], ["Ga", 0.7489, 0.7314, 0.4531], ["P", 0.1341, 0.3798, 0.4053], ["P", 0.37, 0.1375, 0.4119], ["P", 0.1296, 0.8719, 0.4108], ["P", 0.3821, 0.627, 0.4048], ["P", 0.6387, 0.3762, 0.4051], ["P", 0.8775, 0.1174, 0.4086], ["P", 0.6357, 0.8735, 0.4064], ["P", 0.88, 0.6197, 0.4066], ["Ga", 0.0039, 0.2476, 0.3628], ["Ga", 0.2486, 0.0035, 0.3632], ["Ga", 0.0046, 0.7487, 0.3625], ["Ga", 0.2528, 0.5046, 0.36], ["Ga", 0.5034, 0.2525, 0.3628], ["Ga", 0.7523, 0.0036, 0.3605], ["Ga", 0.5044, 0.7527, 0.3601], ["Ga", 0.7545, 0.5024, 0.3598], ["P", 0.125, 0.125, 0.3156], ["P", 0.375, 0.375, 0.3156], ["P", 0.125, 0.625, 0.3156], ["P", 0.375, 0.875, 0.3156], ["P", 0.625, 0.125, 0.3156], ["P", 0.875, 0.375, 0.3156], ["P", 0.625, 0.625, 0.3156], ["P", 0.875, 0.875, 0.3156], ["Ga", 0.0, 0.0, 0.2705], ["Ga", 0.25, 0.25, 0.2705], ["Ga", 0.0, 0.5, 0.2705], ["Ga", 0.25, 0.75, 0.2705], ["Ga", 0.5, 0.0, 0.2705], ["Ga", 0.75, 0.25, 0.2705], ["Ga", 0.5, 0.5, 0.2705], ["Ga", 0.75, 0.75, 0.2705], ["P", 0.125, 0.375, 0.2254], ["P", 0.375, 0.125, 0.2254], ["P", 0.125, 0.875, 0.2254], ["P", 0.375, 0.625, 0.2254], ["P", 0.625, 0.375, 0.2254], ["P", 0.875, 0.125, 0.2254], ["P", 0.625, 0.875, 0.2254], ["P", 0.875, 0.625, 0.2254], ["Ga", 0.0, 0.25, 0.1803], ["Ga", 0.25, 0.0, 0.1803], ["Ga", 0.0, 0.75, 0.1803], ["Ga", 0.25, 0.5, 0.1803], ["Ga", 0.5, 0.25, 0.1803], ["Ga", 0.75, 0.0, 0.1803], ["Ga", 0.5, 0.75, 0.1803], ["Ga", 0.75, 0.5, 0.1803], ["P", 0.125, 0.125, 0.1352], ["P", 0.375, 0.375, 0.1352], ["P", 0.125, 0.625, 0.1352], ["P", 0.375, 0.875, 0.1352], ["P", 0.625, 0.125, 0.1352], ["P", 0.875, 0.375, 0.1352], ["P", 0.625, 0.625, 0.1352], ["P", 0.875, 0.875, 0.1352], ["Ga", 0.0054, 0.9982, 0.0876], ["Ga", 0.2384, 0.2605, 0.0902], ["Ga", 0.0044, 0.4981, 0.0882], ["Ga", 0.2528, 0.7543, 0.0879], ["Ga", 0.5048, 0.995, 0.0889], ["Ga", 0.7551, 0.2411, 0.0909], ["Ga", 0.4968, 0.5052, 0.0897], ["Ga", 0.752, 0.7486, 0.0902], ["P", 0.1285, 0.3857, 0.0383], ["P", 0.3696, 0.1302, 0.052], ["P", 0.1389, 0.8809, 0.039], ["P", 0.3812, 0.6378, 0.0409], ["P", 0.6324, 0.3754, 0.0515], ["P", 0.8745, 0.1164, 0.0418], ["P", 0.6353, 0.8669, 0.0401], ["P", 0.88, 0.6283, 0.0454], ["Ga", 0.9765, 0.2666, 0.9997], ["Ga", 0.2511, 0.0409, 0.9978], ["Ga", 0.0149, 0.7409, 0.9993], ["Ga", 0.2679, 0.523, 0.989], ["Ga", 0.4847, 0.27, 0.0137], ["Ga", 0.7919, 0.9537, 0.9955], ["Ga", 0.5358, 0.7256, 0.992], ["Ga", 0.7521, 0.4965, 0.005], ["Zr", 0.9443, 0.886, 0.5466], ["O", 0.6579, 0.8463, 0.6563], ["Si", 0.6054, 0.7108, 0.6651], ["O", 0.6461, 0.6616, 0.7145], ["O", 0.2632, 0.6976, 0.507], ["Zr", 0.3965, 0.799, 0.5481], ["O", 0.0244, 0.9712, 0.6128], ["Zr", 0.0399, 0.4816, 0.7189], ["O", 0.3968, 0.6051, 0.747], ["O", 0.1466, 0.5831, 0.8414], ["O", 0.1441, 0.1699, 0.8817], ["Zr", 0.9887, 0.9936, 0.7588], ["O", 0.5786, 0.1431, 0.5938], ["O", 0.8058, 0.1078, 0.6224], ["O", 0.8722, 0.5578, 0.7138], ["Zr", 0.0615, 0.738, 0.811], ["O", 0.2141, 0.7965, 0.6842], ["O", 0.6514, 0.1953, 0.4897], ["O", 0.0549, 0.7538, 0.5704], ["O", 0.5372, 0.1671, 0.9696], ["O", 0.5608, 0.5854, 0.8865], ["O", 0.3445, 0.1447, 0.7258], ["Zr", 0.0131, 0.3407, 0.5396], ["O", 0.3448, 0.241, 0.6353], ["Zr", 0.1804, 0.9905, 0.8446], ["O", 0.9099, 0.8437, 0.9675], ["O", 0.6362, 0.207, 0.8198], ["O", 0.2767, 0.717, 0.5956], ["Zr", 0.7051, 0.4693, 0.6908], ["O", 0.0584, 0.3702, 0.7729], ["Zr", 0.6705, 0.9726, 0.6082], ["Zr", 0.1814, 0.2273, 0.7412], ["Zr", 0.837, 0.3545, 0.9082], ["O", 0.7536, 0.4251, 0.8492], ["O", 0.157, 0.2809, 0.5054], ["O", 0.8082, 0.315, 0.6672], ["Zr", 0.8962, 0.8978, 0.8965], ["O", 0.9456, 0.2042, 0.9374], ["O", 0.4168, 0.3862, 0.4759], ["Zr", 0.7115, 0.275, 0.607], ["O", 0.0282, 0.3965, 0.8882], ["O", 0.8641, 0.5506, 0.909], ["O", 0.7732, 0.8952, 0.5655], ["O", 0.591, 0.1699, 0.6985], ["Zr", 0.2046, 0.3803, 0.6267], ["Zr", 0.5111, 0.7396, 0.7825], ["O", 0.821, 0.0945, 0.7792], ["O", 0.4034, 0.8726, 0.4792], ["O", 0.2719, 0.9452, 0.5677], ["O", 0.2964, 0.3782, 0.735], ["O", 0.6606, 0.3582, 0.9271], ["O", 0.5646, 0.4157, 0.7293], ["O", 0.5789, 0.3907, 0.5639], ["O", 0.1676, 0.8991, 0.7784], ["O", 0.2458, 0.8284, 0.8656], ["Zr", 0.0522, 0.5792, 0.9026], ["O", 0.0711, 0.4643, 0.5866], ["O", 0.3283, 0.0776, 0.8214], ["O", 0.0856, 0.2355, 0.6009], ["O", 0.3814, 0.1666, 0.5367], ["Zr", 0.737, 0.6105, 0.862], ["O", 0.108, 0.6215, 0.9659], ["O", 0.4648, 0.3851, 0.8112], ["Si", 0.4447, 0.1409, 0.9299], ["O", 0.4008, 0.3973, 0.9837], ["Zr", 0.0653, 0.2915, 0.835], ["Zr", 0.3856, 0.0825, 0.5951], ["O", 0.4134, 0.2743, 0.9034], ["O", 0.3059, 0.4757, 0.5778], ["O", 0.0583, 0.9866, 0.9128], ["Zr", 0.1843, 0.8649, 0.6195], ["O", 0.8913, 0.6512, 0.8126], ["O", 0.897, 0.0717, 0.7023], ["O", 0.0868, 0.3009, 0.6873], ["O", 0.8971, 0.3523, 0.4778], ["O", 0.501, 0.6599, 0.5632], ["O", 0.6624, 0.5945, 0.6369], ["O", 0.5024, 0.9273, 0.5822], ["O", 0.3346, 0.5732, 0.9292], ["O", 0.119, 0.0578, 0.7112], ["O", 0.7562, 0.0109, 0.8578], ["O", 0.3033, 0.9905, 0.6503], ["O", 0.0033, 0.7444, 0.8818], ["Zr", 0.4272, 0.2184, 0.8388], ["O", 0.6779, 0.827, 0.7777], ["Zr", 0.9879, 0.1304, 0.6438], ["O", 0.5012, 0.8026, 0.9366], ["O", 0.9516, 0.8115, 0.7515], ["Zr", 0.4457, 0.299, 0.693], ["Zr", 0.1631, 0.6029, 0.5537], ["O", 0.6302, 0.6275, 0.4744], ["Zr", 0.4851, 0.5175, 0.6036], ["O", 0.5115, 0.8208, 0.8468], ["Si", 0.7697, 0.1337, 0.8282], ["Zr", 0.6436, 0.4004, 0.7953], ["Zr", 0.5128, 0.2762, 0.5191], ["Zr", 0.7586, 0.1863, 0.7193], ["O", 0.1301, 0.1474, 0.9763], ["O", 0.8732, 0.8309, 0.4816], ["O", 0.8445, 0.3112, 0.5667], ["O", 0.993, 0.9225, 0.8306], ["Zr", 0.5116, 0.4556, 0.9311], ["O", 0.1479, 0.5319, 0.6675], ["O", 0.509, 0.0747, 0.8868], ["O", 0.0863, 0.1328, 0.7941], ["O", 0.0099, 0.0165, 0.5099], ["O", 0.3318, 0.0519, 0.9438], ["O", 0.6163, 0.5765, 0.9758], ["O", 0.8761, 0.2219, 0.8511], ["Si", 0.0726, 0.129, 0.9271], ["Zr", 0.2894, 0.4984, 0.7931], ["O", 0.1494, 0.6019, 0.7541], ["O", 0.2497, 0.3214, 0.8225], ["Zr", 0.6099, 0.9152, 0.8943], ["O", 0.7483, 0.7841, 0.8854], ["O", 0.0546, 0.5211, 0.5051], ["Zr", 0.7962, 0.7088, 0.7578], ["O", 0.776, 0.3457, 0.7518], ["O", 0.5852, 0.3772, 0.6463], ["O", 0.6567, 0.592, 0.7973], ["O", 0.7411, 0.9776, 0.9387], ["O", 0.3875, 0.6289, 0.8261], ["Zr", 0.387, 0.7135, 0.8848], ["O", 0.3712, 0.4676, 0.6592], ["Zr", 0.3042, 0.6286, 0.6917], ["O", 0.459, 0.6923, 0.6581], ["O", 0.8647, 0.3904, 0.9775], ["O", 0.4238, 0.8597, 0.7446], ["Zr", 0.2889, 0.9541, 0.7182]]}, "structure_after_r2scan": {"lattice_angstrom": [[10.9, 0.0, 0.0], [0.0, 10.9, 0.0], [0.0, 0.0, 30.222]], "sites_fractional": [["Ga", 0.9625, 0.9642, 0.4539], ["Ga", 0.2654, 0.2913, 0.4613], ["Ga", 0.9806, 0.4732, 0.4521], ["Ga", 0.2707, 0.7611, 0.4527], ["Ga", 0.4739, 0.9728, 0.4436], ["Ga", 0.764, 0.2566, 0.4527], ["Ga", 0.5219, 0.5148, 0.4484], ["Ga", 0.7425, 0.7304, 0.4535], ["P", 0.13, 0.3771, 0.407], ["P", 0.3674, 0.1342, 0.4121], ["P", 0.1228, 0.8716, 0.411], ["P", 0.3765, 0.6249, 0.4064], ["P", 0.6349, 0.375, 0.4053], ["P", 0.8736, 0.1167, 0.4081], ["P", 0.6294, 0.8719, 0.407], ["P", 0.8762, 0.618, 0.4075], ["Ga", 0.0026, 0.2469, 0.3628], ["Ga", 0.2462, 0.0015, 0.3634], ["Ga", 0.0016, 0.7465, 0.3625], ["Ga", 0.2491, 0.5014, 0.3607], ["Ga", 0.5012, 0.2497, 0.3629], ["Ga", 0.7487, 0.001, 0.3606], ["Ga", 0.5003, 0.7496, 0.3607], ["Ga", 0.7524, 0.5008, 0.36], ["P", 0.125, 0.125, 0.3156], ["P", 0.375, 0.375, 0.3156], ["P", 0.125, 0.625, 0.3156], ["P", 0.375, 0.875, 0.3156], ["P", 0.625, 0.125, 0.3156], ["P", 0.875, 0.375, 0.3156], ["P", 0.625, 0.625, 0.3156], ["P", 0.875, 0.875, 0.3156], ["Ga", 0.0, 0.0, 0.2705], ["Ga", 0.25, 0.25, 0.2705], ["Ga", 0.0, 0.5, 0.2705], ["Ga", 0.25, 0.75, 0.2705], ["Ga", 0.5, 0.0, 0.2705], ["Ga", 0.75, 0.25, 0.2705], ["Ga", 0.5, 0.5, 0.2705], ["Ga", 0.75, 0.75, 0.2705], ["P", 0.125, 0.375, 0.2254], ["P", 0.375, 0.125, 0.2254], ["P", 0.125, 0.875, 0.2254], ["P", 0.375, 0.625, 0.2254], ["P", 0.625, 0.375, 0.2254], ["P", 0.875, 0.125, 0.2254], ["P", 0.625, 0.875, 0.2254], ["P", 0.875, 0.625, 0.2254], ["Ga", 0.0, 0.25, 0.1803], ["Ga", 0.25, 0.0, 0.1803], ["Ga", 0.0, 0.75, 0.1803], ["Ga", 0.25, 0.5, 0.1803], ["Ga", 0.5, 0.25, 0.1803], ["Ga", 0.75, 0.0, 0.1803], ["Ga", 0.5, 0.75, 0.1803], ["Ga", 0.75, 0.5, 0.1803], ["P", 0.125, 0.125, 0.1352], ["P", 0.375, 0.375, 0.1352], ["P", 0.125, 0.625, 0.1352], ["P", 0.375, 0.875, 0.1352], ["P", 0.625, 0.125, 0.1352], ["P", 0.875, 0.375, 0.1352], ["P", 0.625, 0.625, 0.1352], ["P", 0.875, 0.875, 0.1352], ["Ga", 0.0023, 0.9999, 0.0872], ["Ga", 0.2367, 0.2615, 0.0898], ["Ga", 0.0008, 0.5009, 0.0879], ["Ga", 0.2501, 0.7558, 0.0877], ["Ga", 0.5021, 0.9962, 0.0887], ["Ga", 0.7528, 0.2428, 0.0906], ["Ga", 0.4955, 0.5053, 0.0896], ["Ga", 0.7491, 0.7506, 0.0898], ["P", 0.1215, 0.3856, 0.0372], ["P", 0.3639, 0.1277, 0.0514], ["P", 0.1323, 0.8804, 0.0384], ["P", 0.3764, 0.6362, 0.0413], ["P", 0.628, 0.3743, 0.0504], ["P", 0.8684, 0.1166, 0.041], ["P", 0.6292, 0.8681, 0.0398], ["P", 0.8734, 0.6282, 0.0447], ["Ga", 0.9664, 0.2675, 0.998], ["Ga", 0.2394, 0.0416, 0.9971], ["Ga", 0.0044, 0.7429, 0.9977], ["Ga", 0.2627, 0.5179, 0.99], ["Ga", 0.48, 0.2664, 0.0129], ["Ga", 0.7827, 0.9553, 0.9938], ["Ga", 0.5274, 0.7255, 0.9921], ["Ga", 0.7447, 0.4978, 0.0033], ["Zr", 0.9232, 0.9002, 0.5475], ["O", 0.6379, 0.8449, 0.6539], ["Si", 0.5826, 0.7113, 0.6639], ["O", 0.6264, 0.6617, 0.7126], ["O", 0.2379, 0.702, 0.5085], ["Zr", 0.3683, 0.8039, 0.5495], ["O", 0.9936, 0.9909, 0.6103], ["Zr", 0.0189, 0.4818, 0.718], ["O", 0.3704, 0.6114, 0.7465], ["O", 0.1296, 0.5836, 0.8403], ["O", 0.1284, 0.1717, 0.8811], ["Zr", 0.9723, 0.9957, 0.7588], ["O", 0.555, 0.1538, 0.5873], ["O", 0.7491, 0.1101, 0.6366], ["O", 0.8511, 0.5579, 0.7134], ["Zr", 0.0401, 0.7364, 0.8091], ["O", 0.1939, 0.8041, 0.6837], ["O", 0.6474, 0.1914, 0.4902], ["O", 0.0275, 0.7618, 0.5722], ["O", 0.5263, 0.1652, 0.9673], ["O", 0.5441, 0.5833, 0.8858], ["O", 0.3284, 0.1531, 0.725], ["Zr", 0.0115, 0.33, 0.5395], ["O", 0.3343, 0.2478, 0.6334], ["Zr", 0.1631, 0.9849, 0.8457], ["O", 0.8978, 0.8447, 0.9665], ["O", 0.6166, 0.2074, 0.8181], ["O", 0.2488, 0.7263, 0.5971], ["Zr", 0.6838, 0.4707, 0.6911], ["O", 0.0318, 0.3646, 0.7704], ["Zr", 0.6399, 0.9768, 0.608], ["Zr", 0.1609, 0.2283, 0.7411], ["Zr", 0.8214, 0.3534, 0.9063], ["O", 0.736, 0.4256, 0.847], ["O", 0.1507, 0.2799, 0.5045], ["O", 0.7945, 0.3235, 0.6642], ["Zr", 0.8793, 0.8984, 0.8941], ["O", 0.9308, 0.2037, 0.9359], ["O", 0.4158, 0.381, 0.4772], ["Zr", 0.6877, 0.2762, 0.6074], ["O", 0.0093, 0.3973, 0.8862], ["O", 0.845, 0.5512, 0.9074], ["O", 0.7493, 0.9193, 0.5639], ["O", 0.568, 0.1767, 0.6995], ["Zr", 0.1911, 0.3846, 0.6274], ["Zr", 0.4897, 0.7407, 0.7831], ["O", 0.799, 0.0938, 0.7755], ["O", 0.3908, 0.869, 0.4805], ["O", 0.2393, 0.9519, 0.5672], ["O", 0.2702, 0.3844, 0.7329], ["O", 0.6474, 0.3567, 0.9262], ["O", 0.5397, 0.4244, 0.7286], ["O", 0.5741, 0.3937, 0.5627], ["O", 0.1475, 0.8874, 0.7833], ["O", 0.2376, 0.8331, 0.8712], ["Zr", 0.0329, 0.58, 0.9018], ["O", 0.0521, 0.4603, 0.5871], ["O", 0.3068, 0.0769, 0.8206], ["O", 0.0975, 0.2322, 0.5978], ["O", 0.3637, 0.1649, 0.5311], ["Zr", 0.7188, 0.611, 0.8605], ["O", 0.0903, 0.6239, 0.9636], ["O", 0.4445, 0.3849, 0.8101], ["Si", 0.4301, 0.1423, 0.9285], ["O", 0.3928, 0.3936, 0.9843], ["Zr", 0.0458, 0.2897, 0.8338], ["Zr", 0.3528, 0.0918, 0.5918], ["O", 0.3968, 0.275, 0.9022], ["O", 0.286, 0.484, 0.5772], ["O", 0.0433, 0.9861, 0.9118], ["Zr", 0.1535, 0.8753, 0.62], ["O", 0.8675, 0.6537, 0.8112], ["O", 0.9036, 0.0926, 0.6996], ["O", 0.07, 0.3, 0.6834], ["O", 0.8867, 0.3476, 0.4815], ["O", 0.4759, 0.6657, 0.5635], ["O", 0.6366, 0.5947, 0.6351], ["O", 0.4703, 0.9369, 0.5826], ["O", 0.3251, 0.5727, 0.9316], ["O", 0.1156, 0.0506, 0.7186], ["O", 0.7348, 0.0093, 0.8548], ["O", 0.2825, 0.9973, 0.6487], ["O", 0.9862, 0.7443, 0.8796], ["Zr", 0.407, 0.217, 0.8374], ["O", 0.6559, 0.8268, 0.7764], ["Zr", 0.9538, 0.1634, 0.6349], ["O", 0.49, 0.8031, 0.9372], ["O", 0.9291, 0.8157, 0.7497], ["Zr", 0.4264, 0.3031, 0.6936], ["Zr", 0.1367, 0.6081, 0.5558], ["O", 0.6278, 0.6227, 0.4749], ["Zr", 0.4677, 0.5182, 0.6016], ["O", 0.4963, 0.8194, 0.8471], ["Si", 0.7491, 0.1322, 0.8253], ["Zr", 0.6232, 0.399, 0.7941], ["Zr", 0.5084, 0.2662, 0.5204], ["Zr", 0.7433, 0.1814, 0.7137], ["O", 0.1156, 0.1468, 0.9757], ["O", 0.862, 0.8346, 0.4822], ["O", 0.8626, 0.257, 0.58], ["O", 0.9703, 0.9257, 0.8305], ["Zr", 0.5, 0.4556, 0.9316], ["O", 0.1285, 0.5364, 0.667], ["O", 0.4914, 0.0753, 0.8851], ["O", 0.0661, 0.1328, 0.7948], ["O", 0.9943, 0.0247, 0.5094], ["O", 0.3178, 0.0537, 0.943], ["O", 0.607, 0.5764, 0.9751], ["O", 0.8554, 0.2198, 0.8487], ["Si", 0.0579, 0.1284, 0.9262], ["Zr", 0.2702, 0.5019, 0.793], ["O", 0.1217, 0.6019, 0.7543], ["O", 0.2282, 0.3205, 0.8186], ["Zr", 0.5943, 0.9169, 0.8938], ["O", 0.7319, 0.784, 0.8845], ["O", 0.0423, 0.5163, 0.5067], ["Zr", 0.7755, 0.7111, 0.7563], ["O", 0.7475, 0.3428, 0.7471], ["O", 0.5675, 0.3767, 0.6459], ["O", 0.6353, 0.5919, 0.7958], ["O", 0.7295, 0.9796, 0.9369], ["O", 0.3681, 0.63, 0.8268], ["Zr", 0.3737, 0.7129, 0.8864], ["O", 0.3554, 0.474, 0.6578], ["Zr", 0.2821, 0.6351, 0.6905], ["O", 0.436, 0.7006, 0.6577], ["O", 0.8562, 0.3919, 0.9753], ["O", 0.4067, 0.8629, 0.745], ["Zr", 0.2788, 0.9607, 0.7159]]}, "definitions": "The barrier for holes is the channel's valence edge less the insulator's, and that for electrons is the insulator's conduction edge less the channel's. By our own rule, the glass's valence edge passes over one filled level for every 20 anions, which in oxides usually puts it 0.2 to 0.7 eV under the highest, and with nitrogen can put it further. Its conduction edge passes over up to as many empty levels that are spread over fewer than ten atoms.", "run_times": ["r²SCAN and HSE06 on the channel's crystal in our DFT code (8 atoms): 15 s on 16 vCPUs (AMD EPYC).", "melt, quench and vibrations of the glass with PET-MAD, 6 runs (99 atoms): 1,009 to 1,249 s each on 4 vCPUs (Intel Xeon).", "r²SCAN relaxation of the glass in our DFT code, 6 runs (99 atoms): 98 to 351 s each on 16 vCPUs (AMD EPYC, Intel Xeon).", "levels of the glass in our DFT code, once with HSE06 and twice with dielectric-dependent PBE0, 6 runs (99 atoms): 183 to 368 s each on 16 vCPUs (AMD EPYC).", "melt and quench of the insulator on the channel with PET-MAD, 10 runs (217 atoms): 1,034 to 1,223 s each on 16 vCPUs (AMD EPYC, Intel Xeon).", "r²SCAN relaxation of the stack in our DFT code, 10 runs (217 atoms): 123 to 203 s each on 16 vCPUs (AMD EPYC)."]}